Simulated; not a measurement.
{"case": "Bi in place of Ge or Si at the interface of CoSi₂(001) on Si₀.₅Ge₀.₅(001)", "method": "The results below are calculated by density functional theory, and not measured. Each follows the name of its functional. The learned potential PET-MAD relaxed 235 starting structures. From its lowest, undistorted sites and displacements of the best, r²SCAN in our DFT code (PAW, 500 eV, Gaussian smearing of 0.1 eV) relaxed 25 to 0.02 eV/Å on a shifted 3×3 k-mesh, and gave the listed sites' values on 5×5. The slab has a dipole correction. Its two ends are held, at the distance that PET-MAD's relaxation or else the clean cell gave, unless r²SCAN's stress across it was over 0.3 GPa and so reset that. HSE06, also in our DFT code, ran on the whole cell at r²SCAN's structures. Its value is its difference from r²SCAN on 3×3, added to r²SCAN's. Taking that on 2×2 instead moves the energies and shifts that are given by up to 0.08 eV. For 5 of HSE06's sites our DFT code warned that a state with a gap or unpaired electrons might lie lower, which wasn't pursued. Band edges are the bulk crystal's in the same functional, placed in the cell by the potential at its atoms. For the lower density, only each region's lowest site, and any undistorted rival of a distorted one, were relaxed again by r²SCAN in a wider cell, with spin where they had it and values on 3×3. The meshes leave a change of under about 0.03 eV between the densities unresolved. A site has spin only where a moment is given. Nothing has spin–orbit coupling.", "check_against_measurements": "This method failed its check against measurements: r²SCAN missed 14 segregation and partition energies at silicides and germanides by 0.46 eV (root mean square), against 0.28 eV for guessing zero, though nearly all of those rest on one study each and about half weren't at equilibrium. Its shifts at the lowest site missed 22 measured changes in the effective barrier, mostly at unknown densities of dopant, by 0.26 eV, against 0.29 eV for guessing no change, and had the right sign for only 11 of the 15 that were 0.1 eV or more. No measurement tested the segregation energy from the semiconductor's interior, which site is lowest, the barriers themselves, or any value in HSE06 or at the lower density.", "numerical_checks": "In 24 cases at contacts, r²SCAN single points in VASP came within 0.08 eV of our DFT code's for one segregation energy each and any shift, and a finer k-mesh moved those by up to 0.04 eV. A longer search found no lower site for that energy but for a form of Se in Si that only a dense sheet can take. A slab thinner by a fifth moved four dopants' energies at one contact by up to 0.07 eV from the semiconductor's interior and 0.13 eV from the metal's.", "limits": "This is one ordered interface at 0 K, with one dopant atom in each cell. It has no steps, dislocations, vacancies, clusters or second phases, which can dominate a real sample, and nothing tests whether so much of the dopant would dissolve.", "interface": "Calculated figures here are r²SCAN's, unless another method is named. CoSi₂ (fluorite type, space group Fm-3m, with a = 5.32 Å before straining) is laid with its (001) face on Si₀.₅Ge₀.₅(001), and its [1 0 0] direction along the semiconductor's [1 0 0]. The semiconductor has r²SCAN's own lattice, and the contact is strained to fit it, by +4.4% both along that direction and across it. That leaves it under a mean tension of 6.9 GPa, which a relaxed film lacks. That stress lowers a dopant's energy inside the contact by about 0.21 eV for each 5 Å³ that it adds, and does the opposite for one that shrinks the crystal. The SiGe is an ordered stand-in for the random alloy, in which every atom has two Si and two Ge neighbours. The Si₀.₅Ge₀.₅ ends in a plane of 2 Si and 2 Ge. The next plane has 2 Si, and the one over it 8 Si. At the interface, 2 Si lie off the contact's own sites, and are counted with it. The bonds from the semiconductor to the contact, up to 1.2 times the sum of the covalent radii, are 4 Si–Si of 2.29 to 2.39 Å and 4 Ge–Si of 2.34 to 2.42 Å. The slab has 29 Å of the semiconductor under 14 Å of the contact. The contact's far face is held on the strained crystal's sites, and is bare. Hydrogen closes every bond of the semiconductor's far face. The learned potential PET-MAD searched over where each crystal ends and how the two lie, with single atoms of Co and Si added or removed, and r²SCAN relaxed 10 of its lowest structures. The lowest of those was taken. Short anneals with that potential then found no lower arrangement of the same atoms. The search may have missed a lower structure, and kept only abrupt ones, so any mixing or further reaction of the two crystals is left out. The structure wasn't compared with a measured one.", "definitions": "The segregation energy is that of the cell with Bi on the lowest site found at the interface, less that with it on the lowest found in one side's interior, both in place of Ge or Si. It is negative where the dopant prefers the interface, which reaches from about 3.9 Å under the boundary to 3.8 Å over it. The boundary is the height at which Si₀.₅Ge₀.₅, below, meets CoSi₂. The energies in sites count from that lowest site at the interface. Every cell is neutral and has one dopant, so in an interior too the dopants form a sheet. Its carriers can pass to the other side, 1 to 2 nm away, so that reference isn't a bulk crystal's at a set Fermi level. The shift is the doped cell's barrier for electrons less the clean cell's, from the electrostatic potential at the deep atoms of each side, so that it includes any band bending in the first 1 to 2 nm. The barrier for holes changes by as much the other way. A barrier lies between the Fermi level and a band edge of bulk Si₀.₅Ge₀.₅, and is negative where the Fermi level is in that band. Bi was also tried in place of Co or as an interstitial, with DFT only where the potential put that near the lowest. Sites that replace different atoms are compared at the chemical potentials that the crystals Si, Ge and CoSi₂ set.", "warnings": ["In r²SCAN the fit leaves CoSi₂ under a mean tension of 6.9 GPa, which can move a misfitting dopant's energy there by tenths of an eV from a relaxed film's.", "Some of these results are doubtful; see the notes after them."], "dopant_density_in_1e14_per_cm2": 1.62, "segregation_energy_eV": {"from the interior of Si₀.₅Ge₀.₅": {"r2SCAN": -0.71, "HSE06": -0.8}, "from the interior of CoSi₂": {"r2SCAN": -1.79, "HSE06": -1.58}}, "electron_barrier_shift_eV": {"r2SCAN": -0.11, "HSE06": -0.15}, "lowest_site_at_the_interface": {"relaxed_in": "r2SCAN", "place": "the first atomic layer of CoSi₂", "sort": "in place of Si", "height_over_the_boundary_A": 0.1, "neighbours": "5 Si at 2.70 to 3.14 Å and 1 Ge at 2.81 Å", "replaces_atom": 101}, "partition_energy_eV": {"inside CoSi₂ less inside Si₀.₅Ge₀.₅": {"r2SCAN": 1.08, "HSE06": 0.78}}, "barriers_eV": {"r2SCAN": {"clean": {"for electrons": 0.4, "for holes": 0.2}, "doped": {"for electrons": 0.29, "for holes": 0.31}}, "HSE06": {"clean": {"for electrons": 0.59, "for holes": 0.34}, "doped": {"for electrons": 0.44, "for holes": 0.49}}}, "at_a_lower_density_in_r2SCAN": {"dopant_density_in_1e14_per_cm2": 0.81, "segregation_energy_eV": {"from the interior of Si₀.₅Ge₀.₅": -0.39, "from the interior of CoSi₂": -1.46}, "electron_barrier_shift_eV": -0.02, "neighbours_at_the_interface": "6 Si at 2.74 to 3.31 Å and 3 Ge at 2.91 to 3.36 Å"}, "sites": [{"relaxed_in": "r2SCAN", "place": "the interior of Si₀.₅Ge₀.₅", "sort": "in place of Si", "height_over_the_boundary_A": -15.7, "neighbours": "2 Si at 2.65 to 2.66 Å and 2 Ge at 2.69 Å", "replaces_atom": 44, "counts_as_the_interface": false, "energy_eV": {"r2SCAN": 0.75}, "raises_the_upper_ends_levels_against_the_lowers_by_eV": {"r2SCAN": 0.54}}, {"relaxed_in": "r2SCAN", "place": "the interior of Si₀.₅Ge₀.₅", "sort": "in place of Ge", "height_over_the_boundary_A": -15.7, "neighbours": "2 Si at 2.65 Å and 2 Ge at 2.69 Å", "replaces_atom": 46, "counts_as_the_interface": false, "energy_eV": {"r2SCAN": 0.71, "HSE06": 0.8}, "raises_the_upper_ends_levels_against_the_lowers_by_eV": {"r2SCAN": 0.52}}, {"relaxed_in": "r2SCAN", "place": "the seventh atomic layer of Si₀.₅Ge₀.₅", "sort": "in place of Si", "height_over_the_boundary_A": -8.8, "neighbours": "2 Si at 2.65 Å and 2 Ge at 2.69 Å", "replaces_atom": 55, "counts_as_the_interface": false, "energy_eV": {"r2SCAN": 0.67}, "raises_the_upper_ends_levels_against_the_lowers_by_eV": {"r2SCAN": 0.47}}, {"relaxed_in": "r2SCAN", "place": "the third atomic layer of Si₀.₅Ge₀.₅", "sort": "in place of Si", "height_over_the_boundary_A": -3.2, "neighbours": "2 Si at 2.62 to 2.65 Å and 2 Ge at 2.69 Å", "replaces_atom": 79, "counts_as_the_interface": true, "energy_eV": {"r2SCAN": 0.41, "HSE06": 0.42}, "electron_barrier_shift_eV": {"r2SCAN": -0.45, "HSE06": -0.62}}, {"relaxed_in": "r2SCAN", "place": "the first atomic layer of Si₀.₅Ge₀.₅", "sort": "in place of Si", "height_over_the_boundary_A": -0.6, "neighbours": "3 Si at 2.64 to 2.75 Å and 1 Ge at 2.68 Å", "replaces_atom": 83, "moved_off_that_site_A": 0.5, "counts_as_the_interface": true, "energy_eV": {"r2SCAN": 0.15}, "electron_barrier_shift_eV": {"r2SCAN": -0.29}}, {"relaxed_in": "r2SCAN", "place": "the first atomic layer of Si₀.₅Ge₀.₅", "sort": "in place of Ge", "height_over_the_boundary_A": -0.6, "neighbours": "3 Si at 2.64 to 2.73 Å and 1 Ge at 2.69 Å", "replaces_atom": 84, "counts_as_the_interface": true, "energy_eV": {"r2SCAN": 0.12, "HSE06": 0.11}, "electron_barrier_shift_eV": {"r2SCAN": -0.28, "HSE06": -0.38}}, {"relaxed_in": "r2SCAN", "place": "the first atomic layer of CoSi₂", "sort": "in place of Si", "height_over_the_boundary_A": 0.1, "neighbours": "5 Si at 2.70 to 3.14 Å and 1 Ge at 2.81 Å", "replaces_atom": 101, "counts_as_the_interface": true, "energy_eV": {"r2SCAN": 0.0, "HSE06": 0.0}, "electron_barrier_shift_eV": {"r2SCAN": -0.11, "HSE06": -0.15}}, {"relaxed_in": "r2SCAN", "place": "the interior of CoSi₂", "sort": "in place of Si", "height_over_the_boundary_A": 9.5, "neighbours": "4 Co at 2.49 to 2.50 Å and 6 Si at 2.73 to 2.90 Å", "replaces_atom": 136, "counts_as_the_interface": false, "energy_eV": {"r2SCAN": 1.79, "HSE06": 1.58}}], "change_in_an_electrons_potential_energy": {"about": "In r²SCAN, with the dopant on that lowest site: the median over the other atoms in slices of 4 Å, against the deep atoms of Si₀.₅Ge₀.₅.", "height_over_the_boundary_A": [-29, -25, -22, -19, -14, -10, -6, -2, 2, 6, 10, 13], "eV": [0.0, 0.0, 0.0, 0.0, 0.0, 0.0, -0.01, -0.02, 0.0, 0.07, 0.11, 0.1]}, "structures": {"about": "Cartesian positions in Å, both relaxed in r²SCAN. The doped one has the lowest site at the interface, and began from PET-MAD's relaxed structure. Atoms count from 1.", "cell": [[5.5488, 5.5488, 0.0], [-5.5488, 5.5488, 0.0], [0.0, 0.0, 58.5218]], "boundary_z": 37.38, "held_atoms": [1, 2, 3, 5, 17, 18, 19, 21, 33, 34, 35, 36, 37, 38, 39, 40, 140, 141, 142, 148, 149, 150, 156, 157, 158, 164, 165, 166], "clean": ["Si -1.168 4.295 7.867", "Ge 1.553 7.168 7.828", "Si -0.082 8.240 9.183", "Si -1.411 6.861 10.554", "Ge -2.792 5.506 9.125", "Ge 1.311 9.671 10.528", "Si 5.502 5.513 11.938", "Si -1.378 9.678 13.321", "Ge -2.764 8.304 11.919", "Ge 1.336 1.368 13.312", "Si -0.050 2.745 14.710", "Si 4.167 6.909 16.096", "Ge 2.784 5.526 14.701", "Ge 1.335 4.140 16.093", "Si -0.050 5.525 17.485", "Ge 2.783 8.302 17.483", "Si -1.167 9.845 7.867", "Ge 1.554 1.619 7.828", "Si -0.081 2.692 9.183", "Si 4.139 6.861 10.554", "Ge 2.757 5.506 9.125", "Ge 1.312 4.122 10.528", "Si -0.046 5.514 11.938", "Si -1.378 4.130 13.321", "Ge 2.785 8.304 11.919", "Ge 1.336 6.917 13.312", "Si -0.050 8.294 14.710", "Si -1.382 6.909 16.096", "Ge -2.765 5.526 14.701", "Ge 1.335 9.689 16.093", "Si 5.499 5.525 17.485", "Ge -2.765 8.302 17.483", "H -0.083 5.286 7.658", "H -1.570 3.881 6.498", "H 1.099 6.715 6.441", "H 2.569 8.284 7.572", "H -1.569 9.432 6.498", "H -0.082 10.836 7.658", "H 2.572 2.734 7.573", "H 1.099 1.168 6.441", "Si -1.381 4.140 18.874", "Ge 1.334 6.916 18.873", "Si -0.050 8.304 20.263", "Si -1.382 6.918 21.651", "Ge -2.766 5.530 20.262", "Ge 1.334 9.693 21.653", "Si 5.498 5.534 23.042", "Si -1.382 9.697 24.431", "Ge -2.765 8.307 23.041", "Ge 1.333 1.373 24.431", "Si -0.049 2.764 25.820", "Si 4.166 6.925 27.204", "Ge 2.780 5.534 25.820", "Ge 1.334 4.151 27.216", "Si -0.056 5.545 28.598", "Ge -2.761 2.760 28.600", "Si -1.381 9.689 18.874", "Ge 1.334 1.367 18.873", "Si -0.050 2.755 20.263", "Si 4.167 6.918 21.652", "Ge 2.783 5.530 20.262", "Ge 1.334 4.145 21.653", "Si -0.051 5.534 23.042", "Si -1.382 4.148 24.431", "Ge 2.784 8.307 23.041", "Ge 1.333 6.922 24.431", "Si -0.049 8.313 25.820", "Si -1.383 6.925 27.204", "Ge -2.768 5.534 25.820", "Ge 1.334 9.699 27.216", "Si 5.493 5.545 28.598", "Ge -2.761 8.309 28.600", "Si -1.382 4.156 29.988", "Ge 1.332 6.929 29.989", "Si -0.039 8.332 31.377", "Si -1.385 6.933 32.724", "Ge -2.782 5.529 31.378", "Ge 1.334 9.704 32.811", "Si 5.463 5.586 34.149", "Si 4.172 4.173 35.545", "Ge -2.724 8.289 34.161", "Ge 1.326 1.393 35.547", "Si 0.040 2.882 36.912", "Ge 2.626 5.392 36.900", "Si -3.279 5.077 39.275", "Si 5.376 5.679 39.401", "Co 1.346 6.929 40.480", "Si 2.763 8.290 41.833", "Si -0.056 8.303 41.805", "Co 1.348 4.157 43.040", "Si 2.729 5.538 44.360", "Si -0.033 5.538 44.366", "Si 0.428 8.790 39.238", "Si -2.690 8.188 39.405", "Co -1.428 4.158 40.479", "Si -0.069 5.572 41.832", "Si -2.796 5.562 41.812", "Co 4.122 6.932 43.100", "Si -0.033 2.777 44.358", "Si 2.729 8.325 44.367", "Si -1.434 6.941 37.823", "Si -1.382 9.705 29.988", "Ge 1.332 1.381 29.989", "Si -0.039 2.783 31.377", "Si -1.385 1.384 32.724", "Ge 2.767 5.529 31.377", "Ge 1.334 4.155 32.811", "Si -0.085 5.586 34.149", "Si -1.376 4.173 35.545", "Ge -2.724 2.740 34.161", "Ge 1.327 6.942 35.547", "Si 0.040 8.430 36.912", "Ge -2.923 5.392 36.900", "Si 2.270 5.076 39.275", "Si -0.173 5.679 39.401", "Co 1.346 1.380 40.480", "Si -2.786 8.290 41.833", "Si -0.056 2.754 41.805", "Co 1.348 9.706 43.040", "Si -2.820 5.538 44.360", "Si 5.515 5.538 44.366", "Si 0.428 3.241 39.238", "Si 2.859 8.188 39.405", "Co 4.121 4.158 40.479", "Si 5.480 5.572 41.832", "Si 2.753 5.562 41.812", "Co -1.427 6.932 43.100", "Si -0.033 8.325 44.358", "Si 2.729 2.776 44.367", "Si 4.115 6.941 37.823", "Co -1.427 4.157 45.639", "Co 1.348 1.383 45.639", "Co 1.348 6.932 45.639", "Co 4.122 4.157 45.639", "Si -0.037 5.542 46.917", "Si -2.815 5.543 46.927", "Co 4.122 6.932 48.193", "Si -0.040 2.770 49.479", "Si 2.735 8.318 49.486", "Co 4.122 4.157 50.751", "Si 5.509 5.544 52.022", "Si 2.734 5.544 52.022", "Si 2.732 2.773 46.917", "Si -0.038 2.771 46.927", "Co 1.347 9.706 48.196", "Si -2.814 5.545 49.479", "Si 5.508 5.545 49.486", "Co 1.347 6.932 50.751", "Si 2.735 8.318 52.022", "Si -0.041 8.318 52.022", "Si 2.732 8.321 46.917", "Si -0.038 8.320 46.927", "Co 1.347 4.157 48.196", "Si 2.735 5.545 49.479", "Si -0.041 5.545 49.486", "Co 1.347 1.383 50.751", "Si 2.735 2.769 52.022", "Si -0.041 2.770 52.022", "Si 5.511 5.542 46.917", "Si 2.733 5.543 46.927", "Co -1.427 6.932 48.193", "Si -0.040 8.319 49.479", "Si 2.735 2.769 49.486", "Co -1.427 4.157 50.751", "Si -0.040 5.544 52.022", "Si -2.815 5.544 52.022"], "doped": ["Si -1.168 4.295 7.798", "Ge 1.553 7.168 7.759", "Si -0.082 8.240 9.114", "Si -1.410 6.860 10.486", "Ge -2.792 5.506 9.056", "Ge 1.312 9.670 10.460", "Si 5.504 5.514 11.870", "Si -1.376 9.678 13.254", "Ge -2.762 8.304 11.851", "Ge 1.338 1.368 13.245", "Si -0.047 2.745 14.643", "Si 4.171 6.909 16.031", "Ge 2.786 5.526 14.635", "Ge 1.338 4.140 16.027", "Si -0.046 5.525 17.420", "Ge 2.787 8.302 17.418", "Si -1.167 9.845 7.798", "Ge 1.554 1.619 7.759", "Si -0.081 2.692 9.114", "Si 4.139 6.861 10.486", "Ge 2.757 5.507 9.056", "Ge 1.312 4.122 10.460", "Si -0.045 5.514 11.870", "Si -1.376 4.129 13.254", "Ge 2.787 8.304 11.851", "Ge 1.339 6.917 13.245", "Si -0.047 8.294 14.643", "Si -1.378 6.909 16.030", "Ge -2.763 5.526 14.635", "Ge 1.338 9.688 16.027", "Si 5.503 5.525 17.421", "Ge -2.761 8.302 17.417", "H -0.083 5.286 7.589", "H -1.570 3.881 6.430", "H 1.099 6.715 6.372", "H 2.569 8.284 7.503", "H -1.569 9.432 6.429", "H -0.082 10.836 7.589", "H 2.572 2.734 7.504", "H 1.099 1.168 6.373", "Si -1.377 4.140 18.809", "Ge 1.338 6.916 18.808", "Si -0.045 8.303 20.200", "Si -1.376 6.918 21.589", "Ge -2.761 5.530 20.198", "Ge 1.340 9.693 21.589", "Si 5.503 5.534 22.977", "Si -1.375 9.699 24.368", "Ge -2.760 8.307 22.981", "Ge 1.337 1.372 24.369", "Si -0.044 2.763 25.760", "Si 4.172 6.926 27.148", "Ge 2.788 5.536 25.759", "Ge 1.340 4.152 27.153", "Si -0.052 5.550 28.528", "Ge -2.754 2.761 28.548", "Si -1.377 9.688 18.809", "Ge 1.339 1.367 18.808", "Si -0.044 2.756 20.199", "Si 4.173 6.918 21.586", "Ge 2.787 5.529 20.198", "Ge 1.339 4.144 21.591", "Si -0.045 5.533 22.981", "Si -1.377 4.146 24.369", "Ge 2.790 8.306 22.976", "Ge 1.342 6.923 24.368", "Si -0.040 8.316 25.756", "Si -1.376 6.927 27.131", "Ge -2.765 5.532 25.757", "Ge 1.339 9.700 27.161", "Si 5.499 5.547 28.546", "Ge -2.750 8.308 28.529", "Si -1.372 4.167 29.926", "Ge 1.329 6.928 29.929", "Si -0.037 8.330 31.324", "Si -1.380 6.935 32.681", "Ge -2.772 5.535 31.322", "Ge 1.341 9.705 32.750", "Si 5.455 5.612 34.051", "Si 4.209 4.204 35.488", "Ge -2.706 8.285 34.141", "Ge 1.317 1.370 35.501", "Si 0.025 2.866 36.876", "Ge 2.627 5.387 36.858", "Si -3.218 5.135 39.280", "Si 5.393 5.649 39.375", "Co 1.334 6.924 40.468", "Si 2.753 8.288 41.829", "Si -0.061 8.298 41.813", "Co 1.343 4.152 43.041", "Si 2.726 5.535 44.363", "Si -0.036 5.535 44.372", "Si 0.371 8.735 39.247", "Si -2.743 8.232 39.412", "Co -1.432 4.157 40.468", "Si -0.074 5.567 41.846", "Si -2.799 5.557 41.820", "Co 4.117 6.926 43.086", "Si -0.040 2.770 44.360", "Si 2.728 8.320 44.366", "Bi -1.430 6.939 37.441", "Si -1.381 9.699 29.928", "Ge 1.348 1.387 29.926", "Si -0.016 2.801 31.308", "Si -1.373 1.385 32.607", "Ge 2.756 5.515 31.313", "Ge 1.337 4.157 32.791", "Si -0.092 5.599 34.130", "Si -1.400 4.158 35.500", "Ge -2.688 2.725 34.057", "Ge 1.360 6.971 35.486", "Si 0.441 8.823 36.791", "Ge -3.323 4.973 36.781", "Si 2.295 5.100 39.258", "Si -0.127 5.617 39.407", "Co 1.349 1.373 40.466", "Si -2.792 8.284 41.848", "Si -0.061 2.747 41.811", "Co 1.345 9.702 43.040", "Si -2.825 5.533 44.363", "Si 5.510 5.537 44.365", "Si 0.401 3.209 39.218", "Si 2.830 8.204 39.381", "Co 4.116 4.147 40.468", "Si 5.479 5.562 41.827", "Si 2.747 5.557 41.818", "Co -1.431 6.927 43.101", "Si -0.037 8.322 44.361", "Si 2.726 2.773 44.372", "Si 4.107 6.934 37.817", "Co -1.430 4.153 45.640", "Co 1.343 1.380 45.639", "Co 1.347 6.929 45.640", "Co 4.119 4.156 45.640", "Si -0.041 5.540 46.920", "Si -2.817 5.542 46.923", "Co 4.121 6.931 48.194", "Si -0.041 2.769 49.478", "Si 2.735 8.318 49.487", "Co 4.122 4.157 50.751", "Si 5.509 5.544 52.022", "Si 2.734 5.544 52.022", "Si 2.730 2.769 46.920", "Si -0.041 2.769 46.925", "Co 1.346 9.705 48.194", "Si -2.815 5.544 49.478", "Si 5.508 5.545 49.487", "Co 1.347 6.932 50.751", "Si 2.735 8.318 52.022", "Si -0.041 8.318 52.022", "Si 2.732 8.317 46.919", "Si -0.041 8.318 46.923", "Co 1.346 4.156 48.196", "Si 2.734 5.544 49.478", "Si -0.041 5.545 49.487", "Co 1.347 1.383 50.751", "Si 2.735 2.769 52.022", "Si -0.041 2.770 52.022", "Si 5.507 5.541 46.919", "Si 2.734 5.543 46.925", "Co -1.429 6.930 48.192", "Si -0.041 8.317 49.478", "Si 2.735 2.769 49.487", "Co -1.427 4.157 50.751", "Si -0.040 5.544 52.022", "Si -2.815 5.544 52.022"]}, "notes_on_the_results": {"warnings": ["On some of the other sites r²SCAN's Fermi level reaches a band edge, which limits their shifts.", "The cell is so narrow that on a main site, in r²SCAN, Bi presses one of its neighbours to 2.46 Å from one of its copy's, against 3.60 Å in the clean cell. So the results may be far from a lone dopant's.", "In r²SCAN the segregation energy from Si₀.₅Ge₀.₅ changes by +0.32 eV at the lower density, so the main value isn't a lone dopant's.", "In r²SCAN the segregation energy from CoSi₂ changes by +0.33 eV at the lower density, so the main value isn't a lone dopant's."]}, "run_times": ["r²SCAN relaxation in our DFT code, 29 runs (166 atoms): 219 to 566 s each on 16 vCPUs (AMD EPYC).", "search of the dopant's sites with the learned potential PET-MAD (166 atoms): 391 s on 16 vCPUs (Intel Xeon).", "r²SCAN single point in our DFT code, 28 runs (2 to 166 atoms): 5 to 640 s each on 16 vCPUs (AMD EPYC, Intel Xeon).", "HSE06 single point in our DFT code, 12 runs (166 atoms): 198 to 562 s each on 32 vCPUs (AMD EPYC).", "HSE06 single point in our DFT code, 2 runs (2 atoms): 6 to 7 s each on 16 vCPUs (AMD EPYC).", "r²SCAN relaxation in our DFT code, 5 runs (332 atoms): 211 to 573 s each on 32 vCPUs (AMD EPYC).", "r²SCAN single point in our DFT code, 4 runs (332 atoms): 198 to 548 s each on 32 vCPUs (AMD EPYC).", "r²SCAN band edges of a bulk crystal in our DFT code, 2 runs (4 atoms): 8 to 9 s each on 16 vCPUs (AMD EPYC).", "HSE06 band edges of a bulk crystal in our DFT code (4 atoms): 20 s on 16 vCPUs (AMD EPYC)."]}